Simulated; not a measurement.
{"formula": "Hf6AuAl2", "space_group": "P-62m", "property": "Mössbauer parameters", "of": {"nucleus": "197Au"}, "method": {"name": "r²SCAN", "program": "our DFT code", "known_error": "Those of linear gold(I) were 11 to 38% too small, and those of square-planar gold(III) up to 1.9 mm/s off, most of all where the measured one is near zero."}, "notes": ["Spin–orbit coupling is left out, which can move the gradients at and beside Hf and Au. In our tests it moved some heavy elements' by next to nothing, and Bi's in Bi₂Se₃ by over half.", "The line was fitted to shifts from −1.47 to +2.45 mm/s, so one outside that range may be further off."], "values": {"sites": {"Au": {"isomer_shift_mm_per_s": null, "quadrupole_splitting_mm_per_s": 4.68, "Vzz_1e21_V_per_m2": 44.1, "asymmetry": 0, "Vzz_axis": "along c"}}}, "structure": {"cell": {"a": 7.939, "c": 3.358}, "sites": [["Hf", "3f", 0.398, 0, 0], ["Hf", "3g", 0.7256, 0, 0.5], ["Au", "1a", 0, 0, 0], ["Al", "2d", "1/3", "2/3", 0.5]], "relaxed_in": "r²SCAN", "starting_structure": "a calculated one from the Alexandria database"}, "ground_state": {"method": "r²SCAN", "program": "our DFT code", "energy_above_hull_meV_per_atom": 26, "magnetic_order": "none"}, "repeats": [{"of": "a Mössbauer calculation", "report": ["Where the record gives no value, any figure that this repeat has for it isn't a value either.", "Mössbauer parameters of ¹⁹⁷Au, by VASP in r²SCAN, for the crystal at rest and without moments. Every atom is held where it was in our DFT code's calculation of the quadrupole splitting.", "Au: quadrupole splitting +4.86 mm/s, from Vzz = +45.8 along c and η = 0.", "The isomer shift isn't repeated, since VASP gives no density at a nucleus.", "Vzz is in 10²¹ V/m², and the splitting is for Q = +547 mb.", "Spin–orbit coupling is left out, which can move the gradients at and beside Hf and Au.", "The number of sites follows from the structure, which the repeat holds, so it isn't checked.", "In our repeats of about 150 crystals, VASP's gradients of over 10²¹ V/m² at Os to Hg differed in size from those of our DFT code by a median 19%, and were the larger four times in five."]}], "notes_on_the_results": {"notes": ["The parameters are for atoms at rest. Velocities are for the γ ray of 77.3 keV. The splitting has the sign of eQVzz, for the ground level's tabulated quadrupole moment Q of +547 mb (Stone, IAEA, INDC(NDS)-0833, 2021).", "At Au the isomer shift comes out as +7.39 mm/s.", "By Löwdin's projections in our DFT code, Au's d orbitals hold 9.37 electrons, and dxy + dx²−y² − (dxz + dyz)/2 − dz² is −0.03, with z along the axis of Vzz. These counts move charge from anions to cations, so they compare only between sites with like neighbours, and to about 0.03 electron. A positive imbalance makes Vzz more positive, but uneven p orbitals, which aren't counted, often outweigh it.", "The isomer shift is against a source in Pt, from the density at the nucleus by a straight line that is fitted to the measured shifts of 12 sites. It misses those by nearly a fifth of their range, so the shift isn't given as a value."]}, "run_times": {"this_property": ["Our DFT code, r²SCAN single point with electric field gradients (9 atoms, 2,904 k-points): 4.2 min on 4 vCPUs (Intel Xeon).", "Our DFT code, r²SCAN single point with electric field gradients on a coarser k-mesh as a check (9 atoms, 1,216 k-points): 77 s on 4 vCPUs (Intel Xeon).", "Our DFT code, r²SCAN single point (9 atoms, 735 k-points): 56 s on 4 vCPUs (AMD EPYC).", "Together these used 25 vCPU-minutes."]}}